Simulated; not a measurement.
{"material": "amorphous SiO₂/largely crystalline HfO₂ with an oxide layer of 75% Tb and 25% Mg", "family": "dipole layers between amorphous silica and largely crystalline hafnia", "design": {"dopant": "Tb", "codopant": "Mg", "share": 25}, "added_cations_1e14_per_cm2": {"Mg": 1.81, "Tb": 5.44}, "method": "Learned potentials made this structure. NEP89 quenched the two films, and PET-MAD relaxed them, and then, with every mass set to 25 u, melted the middle of the stack at 5000 K, held it at 3200 K for 4.5 ps, cooled it to 1400 K in 9 ps and then to 100 K, and relaxed it. r²SCAN in our DFT code at 500 eV (PAW, Γ point, dipole correction) then relaxed it for up to 12 steps, towards 0.12 eV/Å. Atoms tagged 0 stayed where the potentials put them, and those tagged 2 moved as one body. The undoped stacks' and crystalline oxides' values were calculated beforehand in our DFT code, with the same PAW files. A threshold shift is the vacuum step of a blank, which is the same stack with a layer of HfO₂, less this stack's. The learned potential is poor for open 4f shells, so it melted Y in place of Tb, and only the DFT relaxation tells the two apart. There Tb is trivalent, with its 4f electrons held in the core, so their levels are left out of the gap.", "check_against_measurements": "This method missed its check: for six elements, differences between mean shifts were 0.32 V off, where 0.25 was allowed and predicting no change gives 0.44. That supports a large change's direction, and not its size. The other quantities are unchecked. No measured shift was compared for Tb.", "limits": "There is no silicon channel, gate metal or fixed charge, and the layer was put at the interface by hand. The potentials have no explicit long-range electrostatics. PET-MAD's energies favour large dipoles more than r²SCAN's do, so it probably exaggerates differences between layers. The slab's free faces can set its gap. The melt's height is fixed by an assumed volume for each oxide, which the added thickness mostly repeats.", "note": "This is one small glass. Its step scatters from glass to glass by 0.6 to 1.2 V, depending on the layer, so only the mean of many is a prediction. A state's shares are as our DFT code divides it among the atoms, and another division would give other shares.", "caution": "Some of these results are doubtful; see the notes after them.", "zero_of_the_shifts": "The blank only adds HfO₂ to HfO₂, which should shift nothing, yet its vacuum step lies 0.26 ± 0.05 V from that of the stack with no layer, for an unknown cause. So the zero of these shifts is unsure by about that much, and those from the blank were mostly more negative than the measured ones.", "threshold_shift_of_all_cells_V": {"mean": -0.389, "standard_error": 0.071, "cells": 128, "mean_from_the_stack_with_no_layer": -0.124}, "r2SCAN": {"vacuum_step_hafnia_less_silica_eV": -0.424, "slab_gap_eV": 4.264, "highest_filled_state_shares": {"O": 0.95, "Si": 0.0, "Hf": 0.05, "Tb": 0.0, "Mg": 0.0}, "lowest_empty_state_shares": {"O": 0.62, "Si": 0.11, "Hf": 0.1, "Tb": 0.17, "Mg": 0.01}, "threshold_shift_V": -1.397, "largest_force_left_eV_per_angstrom": 0.173, "dopants": {"Mg": {"effective_coordination_number": 4.96, "oxygen_bond_angstrom": 2.044, "share_of_its_oxygens_on_Si": 0.55, "share_of_its_oxygens_on_Hf": 0.55}, "Tb": {"effective_coordination_number": 4.95, "oxygen_bond_angstrom": 2.262, "share_of_its_oxygens_on_Si": 0.54, "share_of_its_oxygens_on_Hf": 0.46}}, "Si_O_Si_bridges": 41, "oxygens_on_one_Si": 14, "O_O_bonds": 0}, "structure_from_the_learned_potentials": {"cell_angstrom": [10.5, 10.5, 29.0], "elements": "O O Si O O O O O O Si Si Si Si O O Si O Si O O O Si Si O O Si O O Si O O O O Si O Si Si O O Si O O O O O O O O Si O O O Si O O O O Si Si Si Si O Si Si O O O O O Si O O Hf O O Hf O Hf Hf O O O Hf Hf O O Hf O Hf O Hf O O O Hf O Hf O O O O O Hf O O O O O O O O O O O O O O O O Hf O O Hf Hf O O O Hf O O Hf Hf O O O Hf O O Hf Hf O Hf Hf Hf O O O O Tb O O Mg Tb O Tb Mg O O Tb Tb Tb O O", "tags": "1100100101001000111011101110101010011110011010010110010101100001001110102121212121212111222222121111122122221112111121111112112222112222122121221111111111111111111", "positions_angstrom": [[0.574, 4.122, 12.196], [4.256, 8.469, 9.951], [0.344, 5.976, 6.245], [9.718, 9.804, 5.434], [3.607, 4.893, 10.196], [4.152, 6.838, 7.932], [7.251, 0.693, 5.318], [10.278, 2.348, 10.361], [0.529, 8.757, 7.553], [6.983, 10.328, 11.477], [0.458, 9.596, 8.925], [3.5, 6.407, 6.505], [6.279, 3.56, 15.088], [6.832, 5.11, 6.795], [0.654, 3.058, 7.977], [5.507, 4.121, 6.664], [6.852, 10.306, 9.827], [9.924, 7.392, 10.798], [6.739, 2.264, 16.021], [6.113, 8.684, 7.938], [2.359, 2.137, 9.8], [4.907, 4.059, 9.778], [7.772, 5.285, 10.675], [4.323, 5.068, 6.048], [8.471, 6.66, 11.21], [1.11, 8.765, 12.888], [6.073, 4.992, 15.811], [5.189, 3.599, 8.172], [0.865, 2.076, 9.212], [5.562, 2.706, 5.792], [4.957, 3.238, 14.153], [8.28, 10.356, 7.522], [8.635, 10.196, 11.713], [6.818, 10.139, 8.205], [4.544, 0.043, 5.402], [3.444, 1.837, 10.966], [2.895, 8.375, 15.201], [3.689, 0.249, 11.115], [9.86, 8.74, 9.834], [5.759, 1.071, 5.955], [3.595, 9.379, 7.552], [6.54, 1.183, 12.197], [6.197, 4.703, 10.778], [9.48, 6.137, 7.175], [0.537, 6.351, 10.29], [8.721, 3.647, 7.526], [3.735, 7.748, 5.543], [1.818, 9.416, 9.778], [0.486, 8.895, 5.918], [2.92, 2.417, 12.36], [1.499, 8.274, 14.364], [1.92, 6.02, 6.723], [4.563, 8.34, 8.356], [9.524, 2.017, 12.796], [1.916, 9.595, 5.474], [7.85, 5.585, 9.121], [0.292, 7.362, 5.349], [3.099, 9.311, 10.699], [9.446, 0.361, 12.905], [8.717, 0.44, 6.05], [3.476, 9.358, 5.924], [0.119, 4.393, 5.767], [10.071, 3.192, 6.761], [9.907, 3.187, 11.688], [9.642, 1.796, 6.048], [0.574, 0.648, 8.549], [2.521, 8.544, 12.04], [4.831, 2.606, 10.567], [8.732, 0.2, 14.361], [8.234, 5.179, 7.663], [6.281, 9.134, 12.328], [5.866, 0.78, 7.552], [6.644, 5.986, 22.155], [6.394, 8.556, 19.283], [4.895, 7.099, 21.864], [10.084, 1.678, 18.408], [6.642, 4.613, 23.627], [3.308, 1.94, 18.275], [1.396, 3.322, 23.255], [1.385, 5.48, 17.93], [3.146, 4.613, 23.626], [8.619, 2.862, 17.733], [8.395, 8.572, 23.251], [2.82, 3.086, 14.194], [1.397, 9.827, 21.668], [8.508, 5.553, 17.873], [1.696, 0.767, 15.877], [1.935, 0.201, 17.812], [3.143, 5.986, 22.153], [3.144, 9.863, 23.627], [10.145, 0.739, 22.151], [10.144, 4.615, 23.628], [3.145, 2.172, 23.682], [6.645, 7.422, 23.68], [1.652, 9.648, 19.541], [1.396, 4.577, 21.671], [8.435, 4.384, 19.516], [10.135, 5.696, 19.998], [10.068, 3.126, 19.87], [4.964, 0.603, 18.006], [4.677, 6.015, 17.955], [8.393, 4.577, 21.672], [8.395, 3.322, 23.255], [8.496, 3.98, 11.348], [10.145, 2.174, 23.679], [3.144, 7.422, 23.678], [4.895, 1.85, 21.865], [10.145, 7.425, 23.679], [3.39, 8.596, 19.385], [0.503, 10.283, 12.951], [3.186, 3.294, 19.746], [8.393, 9.827, 21.667], [8.731, 8.2, 18.343], [10.161, 0.181, 19.849], [1.322, 2.669, 18.111], [3.189, 0.622, 20.031], [8.394, 7.101, 21.863], [10.222, 0.768, 16.487], [6.662, 5.748, 19.932], [6.618, 1.928, 18.092], [0.918, 8.016, 18.87], [6.644, 0.556, 20.053], [8.136, 9.627, 19.573], [6.644, 0.736, 22.154], [0.98, 2.261, 14.701], [3.094, 5.734, 20.067], [10.144, 9.865, 23.621], [1.396, 8.572, 23.251], [4.894, 9.824, 21.67], [1.396, 1.854, 21.864], [10.229, 6.723, 17.887], [1.36, 4.304, 19.558], [4.896, 4.575, 21.669], [6.645, 2.172, 23.681], [6.645, 9.863, 23.626], [4.895, 8.57, 23.253], [2.728, 5.006, 14.106], [8.394, 1.853, 21.863], [3.144, 0.736, 22.155], [4.868, 4.598, 19.481], [1.394, 7.102, 21.862], [4.905, 9.837, 19.58], [10.144, 5.987, 22.155], [4.896, 3.321, 23.253], [6.803, 8.519, 15.934], [8.126, 0.342, 17.978], [4.896, 3.196, 17.916], [3.123, 2.135, 16.095], [4.069, 5.804, 15.762], [6.723, 3.248, 19.589], [7.524, 3.551, 14.019], [2.808, 6.943, 18.493], [5.658, 9.359, 14.328], [10.021, 7.588, 16.167], [9.038, 2.307, 15.172], [6.4, 3.043, 12.36], [4.211, 7.695, 14.479], [10.479, 7.801, 12.304], [2.033, 5.525, 11.568], [8.828, 9.301, 16.261], [6.778, 6.901, 17.82], [2.813, 7.549, 16.559], [3.203, 9.984, 15.181]]}, "structure_after_r2SCAN": {"cell_angstrom": [10.5, 10.5, 29.0], "elements": "O O Si O O O O O O Si Si Si Si O O Si O Si O O O Si Si O O Si O O Si O O O O Si O Si Si O O Si O O O O O O O O Si O O O Si O O O O Si Si Si Si O Si Si O O O O O Si O O Hf O O Hf O Hf Hf O O O Hf Hf O O Hf O Hf O Hf O O O Hf O Hf O O O O O Hf O O O O O O O O O O O O O O O O Hf O O Hf Hf O O O Hf O O Hf Hf O O O Hf O O Hf Hf O Hf Hf Hf O O O O Tb O O Mg Tb O Tb Mg O O Tb Tb Tb O O", "tags": "1100100101001000111011101110101010011110011010010110010101100001001110102121212121212111222222121111122122221112111121111112112222112222122121221111111111111111111", "positions_angstrom": [[0.97, 4.402, 12.131], [4.259, 8.443, 9.955], [0.344, 5.976, 6.245], [9.718, 9.804, 5.434], [3.852, 4.992, 10.223], [4.152, 6.838, 7.932], [7.251, 0.693, 5.318], [10.795, 2.388, 10.458], [0.529, 8.757, 7.553], [7.181, 10.373, 11.418], [0.458, 9.596, 8.925], [3.5, 6.407, 6.505], [6.282, 3.979, 14.7], [6.832, 5.11, 6.795], [0.654, 3.058, 7.977], [5.507, 4.121, 6.664], [6.871, 10.372, 9.807], [9.939, 7.521, 10.852], [6.922, 2.986, 15.865], [6.113, 8.684, 7.938], [2.659, 2.045, 9.499], [5.069, 4.069, 9.781], [7.936, 5.338, 10.601], [4.323, 5.068, 6.048], [8.518, 6.736, 11.19], [1.097, 8.968, 12.843], [5.948, 5.461, 15.194], [5.189, 3.599, 8.172], [1.087, 2.047, 9.126], [5.562, 2.706, 5.792], [5.017, 3.335, 13.836], [8.28, 10.356, 7.522], [8.792, 10.745, 11.506], [6.818, 10.139, 8.205], [4.544, 0.043, 5.402], [3.53, 1.843, 10.865], [2.949, 9.023, 15.071], [3.755, 0.248, 11.082], [9.826, 8.84, 9.84], [5.759, 1.071, 5.955], [3.595, 9.379, 7.552], [6.417, 1.003, 12.324], [6.444, 4.563, 10.739], [9.48, 6.137, 7.175], [0.642, 6.59, 10.363], [8.721, 3.647, 7.526], [3.735, 7.748, 5.543], [1.86, 9.443, 9.699], [0.486, 8.895, 5.918], [2.929, 2.458, 12.198], [1.622, 8.508, 14.266], [1.92, 6.02, 6.723], [4.563, 8.34, 8.356], [9.752, 2.412, 12.681], [1.916, 9.595, 5.474], [7.807, 5.738, 9.06], [0.292, 7.362, 5.349], [3.108, 9.346, 10.652], [9.63, 0.763, 12.762], [8.717, 0.44, 6.05], [3.476, 9.358, 5.924], [0.119, 4.393, 5.767], [10.071, 3.192, 6.761], [10.324, 3.464, 11.551], [9.642, 1.796, 6.048], [0.574, 0.648, 8.549], [2.465, 8.559, 11.938], [4.961, 2.608, 10.575], [8.87, 0.712, 14.195], [8.234, 5.179, 7.663], [6.849, 9.028, 12.239], [5.866, 0.78, 7.552], [6.766, 6.971, 22.038], [6.52, 9.54, 19.222], [5.018, 8.085, 21.748], [10.163, 2.65, 18.31], [6.765, 5.598, 23.511], [3.4, 2.852, 18.118], [1.519, 4.308, 23.139], [1.501, 6.384, 17.815], [3.268, 5.599, 23.509], [8.648, 3.811, 17.744], [8.518, 9.558, 23.134], [2.887, 3.546, 13.878], [1.52, 10.813, 21.552], [8.612, 6.504, 17.762], [1.734, 1.518, 15.814], [2.015, 1.113, 17.743], [3.266, 6.971, 22.036], [3.267, 10.848, 23.51], [10.267, 1.725, 22.034], [10.267, 5.601, 23.511], [3.268, 3.158, 23.565], [6.768, 8.408, 23.563], [1.775, 10.572, 19.461], [1.519, 5.562, 21.555], [8.526, 5.328, 19.406], [10.246, 6.65, 19.876], [10.194, 4.079, 19.778], [5.057, 1.518, 17.874], [4.875, 6.819, 17.771], [8.516, 5.563, 21.556], [8.518, 4.307, 23.138], [9.002, 4.19, 10.953], [10.268, 3.16, 23.563], [3.266, 8.407, 23.561], [5.018, 2.836, 21.748], [10.268, 8.41, 23.562], [3.525, 9.543, 19.263], [0.611, 10.534, 12.793], [3.306, 4.227, 19.585], [8.516, 10.812, 21.55], [8.877, 9.128, 18.328], [10.277, 1.15, 19.733], [1.414, 3.603, 17.976], [3.304, 1.583, 19.908], [8.517, 8.087, 21.747], [10.259, 1.652, 16.4], [6.783, 6.709, 19.842], [6.713, 2.856, 17.981], [1.069, 8.933, 18.796], [6.754, 1.554, 19.926], [8.257, 10.602, 19.485], [6.767, 1.722, 22.038], [1.031, 2.905, 14.515], [3.233, 6.681, 19.94], [10.267, 10.851, 23.504], [1.518, 9.558, 23.135], [5.017, 10.809, 21.554], [1.519, 2.839, 21.748], [10.359, 7.648, 17.832], [1.482, 5.233, 19.45], [5.018, 5.56, 21.553], [6.768, 3.158, 23.564], [6.768, 10.849, 23.51], [5.018, 9.555, 23.137], [3.015, 5.479, 13.759], [8.517, 2.838, 21.747], [3.267, 1.722, 22.039], [4.995, 5.497, 19.357], [1.517, 8.088, 21.746], [5.014, 10.804, 19.477], [10.266, 6.973, 22.039], [5.018, 4.307, 23.136], [6.958, 9.231, 15.87], [8.214, 1.264, 17.874], [4.988, 4.094, 17.724], [3.168, 2.907, 15.903], [4.104, 6.416, 15.65], [6.765, 4.223, 19.474], [7.493, 3.839, 13.578], [2.938, 7.872, 18.392], [5.979, 9.788, 14.03], [10.248, 8.579, 16.134], [9.158, 2.938, 14.865], [6.229, 2.928, 12.245], [4.297, 8.392, 14.356], [10.369, 8.077, 12.343], [2.36, 5.953, 11.511], [8.91, 10.174, 16.243], [6.876, 7.884, 17.81], [2.992, 8.31, 16.481], [2.933, 10.639, 14.97]]}, "notes_on_the_results": {"known_limit": "Where our DFT code holds a lanthanide's 4f shell in the core, it uses pslibrary's PAW files with an added f projector. That projector was set by agreement with VASP, so a repeat in VASP isn't wholly independent. "}, "run_times": ["melt and quench of 2 cells with the learned potential PET-MAD, 64 runs (163 atoms): 2,876 to 5,284 s each on 4 vCPUs (AMD EPYC, Intel Xeon).", "r²SCAN relaxation in our DFT code, 128 runs (163 atoms): 132 to 1,214 s each on 16 vCPUs (AMD EPYC, Intel Xeon).", "HSE06 single point in our DFT code, 4 runs (163 atoms): 536 to 1,090 s each on 16 vCPUs (AMD EPYC, Intel Xeon)."]}